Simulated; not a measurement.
{"formula": "Y6Zn2Ga", "space_group": "Immm", "property": "relaxed structure and formation energy", "method": {"name": "r²SCAN", "program": "dft", "known_error": "On alloys and other crystals with few anions or none in our tests, it missed measured formation enthalpies by 0.05 eV per atom and volumes by 1.5% on average. Its competing phases and elements may have used any of our builds. Put on one zero, their energies agreed within 0.13 meV per atom in nine of ten, but about one magnetic run in fifty ended in another state."}, "notes": ["A learned potential took the relaxation's first steps, and DFT finished it. No distortion of lower symmetry was looked for, except any that an order of spins or orbitals brings, so the crystal may be unstable against one.", "The hull is built from a list of measured and predicted phases of these elements, in the same method. Most of those were relaxed by a learned potential and then loosely by DFT, which in a few left the potential's cell as it was.", "In our tests the cohesive energies of 22 transition metals missed by 0.4 eV per atom on average, and a compound carries its elements' errors in proportion.", "The states at the Fermi level are averaged over about 0.1 eV.", "A label such as Y1 counts that element's sites, in the structure's order.", "The formation energy is relative to hcp Y (ferromagnetic in r²SCAN, unlike the real metal; the moments lower that metal by about 40 meV per Y atom), hcp Zn and α-Ga.", "Our list of phases has no other structure of this formula, so none was compared."], "structure": {"cell": {"a": 9.744, "b": 9.809, "c": 10.04}, "sites": [["Y", "8l", 0, 0.21, 0.1783], ["Y", "8m", 0.3041, 0, 0.2413], ["Y", "8n", 0.3226, 0.2681, 0], ["Zn", "4e", 0.1385, 0, 0], ["Zn", "4i", 0, 0, 0.3763], ["Ga", "2b", 0, 0.5, 0.5], ["Ga", "2d", 0.5, 0, 0.5]], "relaxed_in": "r²SCAN", "before_relaxation": {"source": "a calculated one from the Alexandria database", "space_group": "Immm", "cell": {"a": 9.727, "b": 9.916, "c": 9.949}, "sites": [["Y", "8l", 0, 0.2163, 0.1777], ["Y", "8m", 0.3023, 0, 0.2457], ["Y", "8n", 0.3228, 0.2647, 0], ["Zn", "4e", 0.137, 0, 0], ["Zn", "4i", 0, 0, 0.3738], ["Ga", "2b", 0, 0.5, 0.5], ["Ga", "2d", 0.5, 0, 0.5]]}}, "values": {"formation_energy_eV_per_atom": -0.313, "energy_above_hull_meV_per_atom": 51, "cohesive_energy_eV_per_atom": 3.7, "band_gap_eV": 0.0, "states_at_fermi_level_per_eV_per_atom": 0.77, "unenhanced_sommerfeld_coefficient_mJ_per_K2_per_mol_of_atoms": 1.82, "density_g_per_cm3": 5.08, "volume_Å3_per_atom": 26.66, "magnetic_order": "none", "dimensions_of_bonding": 3, "is_polar": false, "nearest_neighbours_Å": {"Zn–Zn": 2.48, "Y–Zn": 2.86, "Y–Ga": 3.08}, "neighbours": {"Y1": "3 Zn (1 at 2.86 and 2 at 3.04 Å), 1 Ga at 3.36 Å and 9 Y at 3.52 to 3.67 Å", "Y2": "2 Zn at 2.91 and 3.26 Å, 2 Ga at 3.08 and 3.22 Å and 8 Y at 3.52 to 3.67 Å", "Y3": "3 Zn (2 at 3.12 and 1 at 3.18 Å), 2 Ga at 3.15 and 3.88 Å and 9 Y at 3.46 to 3.67 Å", "Zn1 and Zn2": "1 Zn at 2.48 to 2.70 Å and 8 Y at 2.86 to 3.26 Å", "Ga1": "8 Y (4 at 3.08 and 4 at 3.15 Å)", "Ga2": "12 Y (4 at 3.22, 4 at 3.36 and 4 at 3.88 Å) [distorted icosahedron]"}, "shortest_distances_of_other_pairs_Å": {"Zn–Ga": 3.52}, "lowest_mixture_of_other_formulas": [{"formula": "Y2Zn", "space_group": "Pnma", "share_of_atoms": 0.667, "formation_energy_eV_per_atom": -0.273, "structure_is_from": "OQMD"}, {"formula": "Y3Ga2", "space_group": "I4/mcm", "share_of_atoms": 0.278, "formation_energy_eV_per_atom": -0.653, "structure_is_from": "the Materials Project"}, {"formula": "Y", "share_of_atoms": 0.056}], "energy_above_that_mixture_meV_per_atom": 51}, "notes_on_the_results": {"notes": ["No lower state came from starting with parallel or opposed spins."]}, "run_times": {"relaxation_and_ground_state": ["The learned potential PET-MAD, first guess at the structure, which DFT may not use (18 atoms): 11 s on 4 vCPUs (Intel Xeon).", "r²SCAN single point, 2 runs (18 atoms): 17 s (96 k-points, light settings) and 53 s (3×3×3 k-mesh, spin-polarised) on 4 vCPUs.", "r²SCAN single point, 10 runs (18 atoms): from 12 s (192 k-points) to 42 s (96 k-points, spin-polarised, light settings) on 16 vCPUs, summing to 4.2 min.", "r²SCAN relaxation (18 atoms, 96 k-points, 6 steps): 21 s on 16 vCPUs (AMD EPYC).", "r²SCAN single point with band energies (18 atoms, 96 k-points, bands at 107 k-points): 25 s on 16 vCPUs (AMD EPYC).", "Together these used 86 vCPU-minutes."]}}